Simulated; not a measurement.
{"formula": "FrNdCdSe3", "space_group": "Cmcm", "property": "refractive index and optical absorption", "method": {"name": "r²SCAN+rVV10 by independent particles, moved to HSE06's gap, without excitons, local fields, phonons or spin–orbit coupling", "program": "our DFT code", "known_error": "We have no test with 4f electrons held in the core, and in our tests on 54 other crystals with direct gaps over 1.2 eV, it missed the refractive index measured below the gap by 3% on average."}, "notes": ["The 4f electrons of Nd are held in the core, so every transition from or to them is missing, and the real crystal can absorb light below these onsets.", "The onsets share the error of HSE06's gap. In our tests on six semiconductors with 4f electrons in the core, HSE06's gap was narrower than the measured one, mostly an edge of absorption, by 0.35 eV on average and by up to 0.6.", "The remaining notes are on the crystal's structure and ground state.", "Nearly all the compounds of Fr from which the hull is built are copies of like elements' compounds, so a missing competing phase is likelier than usual.", "Nd is calculated as trivalent, with its 4f electrons held in the core, so their moment and levels are left out. Its PAW file is pslibrary's, regenerated with an added f projector that was set by agreement with VASP.", "The gap in r²SCAN+rVV10 is usually too narrow, but the 4f levels that are left out, above all Pr's and Tb's, can really lie inside a wide gap, and make the real one narrower still.", "With spin–orbit coupling a gap in r²SCAN+rVV10 is usually too narrow, so it needn't be nearer the real one than the gap without.", "The ground state's values with spin–orbit coupling are our DFT code's without it, plus the changes that VASP finds in r²SCAN, since our DFT code can't add it with our PAW files that hold 4f electrons in the core."], "caution": "The crystal's structure or ground state is in some doubt; see the notes after the results.", "structure": {"cell": {"a": 4.355, "b": 16.097, "c": 11.362}, "sites": [["Fr", "4c", 0, 0.2581, 0.25], ["Nd", "4a", 0, 0, 0], ["Cd", "4c", 0, 0.5417, 0.25], ["Se", "4c", 0, 0.9419, 0.25], ["Se", "8f", 0, 0.3783, 0.5504]], "relaxed_in": "r²SCAN+rVV10", "starting_structure": "a guess, made by putting other elements into another crystal's structure, with its cell estimated from like compounds, by learned potentials and a fit to DFT's volumes"}, "values": {"refractive_index_at_long_wavelengths": 2.33, "electronic_permittivity": 5.43, "refractive_index_at_589_nm": 2.49, "refractive_index_at_589_nm_by_polarisation": {"along a": 2.53, "along b": 2.39, "along c": 2.54}, "birefringence_at_long_wavelengths": 0.11, "birefringence_at_589_nm": 0.143, "abbe_number": 10, "onset_of_direct_absorption_at_1_per_μm_eV": 2.97, "onset_above_band_gap_eV": 0.1, "onset_of_direct_absorption_at_10_per_μm_eV": 3.39, "direct_absorption_at_589_nm_per_μm": 0, "efficiency_of_an_ideal_solar_cell_0.5_μm_thick_by_direct_absorption_percent": 4.9}, "ground_state": {"method": "r²SCAN+rVV10", "program": "our DFT code", "energy_above_hull_meV_per_atom": 0, "magnetic_order_without_4f_moments": "none"}, "notes_on_the_results": {"notes": ["Every transition is moved up by 0.46 eV, which makes the least direct gap 2.87 eV, as in HSE06. That is also its band gap.", "The transition across r²SCAN+rVV10's least direct gap, at Γ, is allowed: its Kane energy 2|p|²/m is 1.24 eV, as a mean over polarisations (3.7 along a, 0.00 along b and 0.00 along c). Another strong transition lies only 0.08 eV higher, and isn't counted.", "The polarisations' onsets lie close together: their spread, from where one reaches 1 per μm to where all do, is 0.02 eV.", "Up to 10 eV, the mean ε₂, smoothed by 0.1 eV, has peaks of 7.6 at 4.3 eV, 7.8 at 5.1 eV and 7.5 at 6.3 eV.", "Sunlight (AM1.5G) offers 2.6 mA/cm² above the band gap of 2.87 eV, of which a film 500 nm thick on a mirror, with no reflection at its front, absorbs 2.1. With only the radiative loss of a perfect absorber with that gap, a film's efficiency would be 4.9%.", "Spin–orbit coupling, which is left out, narrows the least direct gap by an estimated 0.13 eV, and may move the onsets by as much. The Abbe number would be lower, with the edge so near to blue light.", "The remaining notes are on the crystal's structure and ground state.", "The ground state's band edges weren't searched for again with spin–orbit coupling, so its gap with that may be too wide."]}, "run_times": {"this_property": ["Our DFT code, HSE06 single point with band energies (12 atoms, 24 k-points, bands at 3 k-points): 2.3 min on 32 vCPUs (AMD EPYC).", "Our DFT code, r²SCAN+rVV10 single point with independent-particle optics, 2 runs (12 atoms, 40 k-points): 1.8 min (1 k-point for the optics, 34 empty bands) and 16 min (79 empty bands, k·p interpolation between the k-points) on 4 vCPUs (Intel Xeon).", "Together these used 2.4 vCPU-hours."]}}